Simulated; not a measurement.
{"property": "adsorption energy", "adsorbate": "As(OEt)3", "adsorbate_name": "triethoxyarsine", "adsorbate_formula": "C6H15AsO3", "surface": "bare Cu(111)", "series": ["Adsorption of compounds of As on bare Cu(111), changing the ligands", "Adsorption of the compounds M(OEt)3 on bare Cu(111), changing the central atom M", "Adsorption of As(OEt)3 on the metals, nitrides and oxides that meet in selective deposition, changing the surface"], "definition": "The energy of the slab with one adsorbate, less those of the relaxed clean slab and the free adsorbate, so that a negative one means binding. It has no zero-point, thermal or spin–orbit term.", "method": "Plane-wave PAW DFT, with a dipole correction and Gaussian smearing of 0.2 eV, extrapolated to none. r²SCAN+rVV10 relaxed the slabs at a cutoff of 570 eV with a shifted 2×2 mesh, and their energies are single points with a shifted 3×3 mesh. rev-vdW-DF2 and vdW-DF2 each relaxed the lowest structure and its references again, with no search of its own (so a looser form may be lower in it) and with the slab scaled to its own lattice, at 510 eV (570 for vdW-DF2). The free adsorbate is in a box, at Γ with 0.01 eV of smearing, relaxed from a conformer that the learned potential OrbMol chose. The DFT code's cutoffs are the middle of a smooth edge, and its single points have its search for lower electronic states. The slab's runs have no spin.", "slab": "The slab was cut from the bulk crystal, with 4 atomic layers. The lowest 2 are held at the bulk's places. Its pattern was then repeated in a wider cell. Its cell has 108 Cu, and one adsorbate on one side, which is 0.67 per nm².", "search": "The learned potential PET-MAD with D3 and another learned potential proposed poses from 240 starts and 48 further moves. DFT took a few steps in 10 trials, and went on to relax 6. The search was for the whole molecule, and didn't look for its reactions, whose products may lie much lower. Starts were put in contact, so a barrier may lie between the gas and a structure here.", "known_errors": "Against 16 measured energies of NH₃ and small organic molecules on Cu, Ag, Au and Pt, r²SCAN+rVV10 failed our check. It missed them by 0.22 eV on average (31% of their mean), always binding too strongly, and changes between like cases by 0.22 eV (42%). The other methods' errors in the energies were 11% in rev-vdW-DF2, 34% in vdW-DF2 and 55% in RPBE (4 cases). None of those adsorbates had As. Against the RPA on its own structures, on Cu, Ru, Mo and TiN, r²SCAN+rVV10 bound molecules more strongly by 0.42 eV on average (44%, in 38 cases), and atoms and radicals by 0.45 eV (12%, in 17). rev-vdW-DF2 did so by 21% and 13%. In 70 random cases, two searches that were at least as thorough as this one differed by over 0.05 eV in five (by up to 1.2 eV, or about 50%), and in a sixth only one of them found a minimum with the molecule whole. So a lower structure is missed in a few per cent or more. In 25 cases, 1.3 to 2 times the area moved the energy by 0.02 eV on average (1%), and 0.19 at most. On ten metallic faces two more held layers moved CO's and O's energies by 0.06 eV on average (2%), and by 0.13 at most.", "adsorption_energy_eV": {"r²SCAN+rVV10": -1.67, "rev-vdW-DF2": -1.25, "vdW-DF2": -0.77}, "agreement": "The 3 functionals agree on the sign. They span 0.90 eV, or 54% of r²SCAN+rVV10's value.", "lower_product_from_another_start": {"about": "So in r²SCAN+rVV10 the whole adsorbate is at best metastable. The barrier to this wasn't calculated and may be high, and other products may lie lower.", "binding": "It is split into C4H10AsO2 (bonded to the surface's Cu) and C2H5O (bonded to the surface's Cu). Within the adsorbate 1 As–O bond opened.", "energy_from_the_same_zero_eV": {"r²SCAN+rVV10": -1.8, "rev-vdW-DF2": -1.32, "vdW-DF2": -0.85}}, "log10_of_the_desorption_rate_per_s": {"about": "Only an estimate, which takes the binding energy for the barrier. Its prefactor of 1e16 per second is assumed, and could be off by two or three powers of ten. Each 0.1 eV of error in the energy is about another, and r²SCAN+rVV10 mostly binds too strongly, so the true rate is probably higher, and may lie outside the range. A reaction may come first.", "150 °C": {"r²SCAN+rVV10": -4, "range_over_the_functionals": [-4, 7]}, "300 °C": {"r²SCAN+rVV10": 1, "range_over_the_functionals": [1, 9]}}, "in_r²SCAN+rVV10": {"geometry": {"about": "A bond here is a distance within 0.4 Å of the sum of two covalent radii, or 0.3 Å with H.", "binding": "Its As is bonded to 1 Cu of the surface; 1 of its O is bonded to 1 Cu of the surface.", "bonds_to_the_surface": {"adsorbate As (which had bonds to 3 O) to surface Cu": {"ang": [2.32], "bond_index_ICOBI": [0.27]}, "adsorbate O (which had bonds to 1 C and 1 As) to surface Cu": {"ang": [2.2], "bond_index_ICOBI": [0.1]}}, "height_of_its_lowest_O_over_the_outermost_Cu_ang": 2.25, "its_most_changed_bonds_free_and_adsorbed_ang": {"As–O": [[1.763, 1.793], [1.799, 1.774], [1.781, 1.763]], "C–O": [[1.439, 1.453], [1.43, 1.439], [1.432, 1.441]]}, "largest_move_in_the_slab_but_for_H_ang": {"Cu": 0.09}, "shortest_distance_to_its_periodic_images_ang": 4.7}, "parts_of_the_energy_eV": {"straining_the_slab": 0.06, "straining_the_adsorbate": 0.06, "between_its_periodic_images_without_the_slab": -0.01, "joining_the_two_in_those_shapes": -1.78}, "rVV10's_term_within_the_whole_eV": -0.79, "bader_charges_e": {"net_on_the_adsorbate's_atoms": 0.01, "at_its_closest_bonds_before_and_after": {"adsorbate As (which had bonds to 3 O)": [1.77, 1.76], "adsorbate O (which had bonds to 1 C and 1 As)": [-1.16, -1.17], "surface Cu": [-0.03, -0.03]}}, "dipole_of_the_free_adsorbate_debye": 1.37, "work_function_clean_and_covered_eV": [4.94, 4.1], "d_band_centre_of_the_clean_site_from_the_fermi_level_eV": {"Cu": -2.6}, "other_relaxed_structures": [{"binding": "3 of its O are each bonded to 1 Cu of the surface.", "closest_bonds": ["adsorbate O (which had bonds to 1 C and 1 As) to surface Cu, 2.28 Å", "adsorbate O (which had bonds to 1 C and 1 As) to surface Cu, 2.28 Å"], "energy_from_the_same_zero_eV": -1.42}], "structure": {"about": "In Å, from the slab's nearest atom, with z along the outward normal.", "cell_ang": [[13.081, 0.0, 0.0], [-6.541, 11.329, 0.0], [0.0, 0.0, 30.0]], "adsorbate": ["As 1.72 1.21 2.21", "C 3.21 -1.72 3.44", "C 3.73 -0.30 3.36", "O 2.68 0.66 3.60", "H 2.76 -1.91 4.41", "H 2.47 -1.91 2.66", "H 4.03 -2.42 3.28", "H 4.20 -0.11 2.38", "H 4.48 -0.10 4.12", "C 0.53 4.79 3.57", "C 1.56 3.71 3.31", "O 0.86 2.47 3.09", "H -0.07 4.54 4.44", "H 1.03 5.74 3.73", "H -0.13 4.89 2.71", "H 2.25 3.59 4.14", "H 2.15 3.97 2.41", "C -1.74 0.46 3.35", "C -0.43 -0.29 3.35", "O 0.36 0.05 2.17", "H -1.57 1.54 3.37", "H -2.33 0.21 2.46", "H -2.32 0.17 4.23", "H 0.18 -0.07 4.23", "H -0.58 -1.37 3.29"], "nearest_atoms_of_the_slab": ["Cu 0.00 0.00 0.00", "Cu 2.26 1.31 -0.04", "Cu 4.43 0.02 -0.09", "Cu 2.24 3.84 -0.09", "Cu -2.17 1.29 -0.09", "Cu 0.04 5.08 -0.09", "Cu 2.24 -1.26 -0.11", "Cu -2.17 -1.25 -0.09", "Cu 0.03 2.57 -0.10", "Cu -4.33 0.03 -0.08", "Cu 2.22 -3.76 -0.08", "Cu 4.41 -2.50 -0.08", "Cu 2.22 6.33 -0.08", "Cu 0.04 -2.52 -0.10", "Cu 4.41 5.07 -0.08", "Cu -2.14 3.81 -0.08", "Cu 6.59 -1.24 -0.08", "Cu 4.44 2.57 -0.09", "Cu 6.59 1.29 -0.08", "Cu -2.14 6.32 -0.08", "Cu 0.04 7.58 -0.08"]}}, "as_the_other_functionals_relaxed_it": {"rev-vdW-DF2": {"lattice_longer_by_percent": 1.3, "bond_from_its_As_to_Cu_ang": 2.39}, "vdW-DF2": {"lattice_longer_by_percent": 5.4, "binding": "1 of its O is bonded to 1 Cu of the surface.", "bond_from_its_O_to_Cu_ang": 2.32}}, "orbital_levels_from_the_vacuum_eV": {"about": "An empty level within 1.2 eV of the vacuum is left out.", "r²SCAN+rVV10": {"free_adsorbate": {"highest_filled": -6.34}}}, "runs_below": "They are those on the slab with its adsorbate, and any that ran out of memory. The references' had like inputs, and are left out with their warnings. The first steps were stopped after six on purpose, which the DFT code can call a failure.", "run_times": ["relaxations with a learned potential, and not DFT (133 atoms): 52 s on one shared H100.", "search for poses with the learned potential PET-MAD-S 1.6.0 and D3 (133 atoms): 1,587 s on 16 vCPUs (Intel Xeon).", "r²SCAN+rVV10 first steps from several poses in the DFT code, 3 runs (133 atoms): 1,564 to 4,135 s each on 8 vCPUs (AMD EPYC).", "r²SCAN+rVV10 relaxation, 6 runs (133 atoms): 307 to 3,755 s each on 8 vCPUs (AMD EPYC).", "r²SCAN+rVV10 single point, 4 runs (133 atoms): 390 to 1,167 s each on 16 vCPUs (AMD EPYC).", "rev-vdW-DF2 relaxation, 2 runs (133 atoms): 1,033 to 1,053 s each on 8 vCPUs (AMD EPYC).", "rev-vdW-DF2 single point, 2 runs (133 atoms): 131 to 157 s each on 16 vCPUs (AMD EPYC).", "run in the DFT code that needed more memory, 2 runs: 121 to 165 s each on 8 vCPUs (AMD EPYC).", "vdW-DF2 relaxation, 2 runs (133 atoms): 719 to 921 s each on 16 vCPUs (AMD EPYC).", "vdW-DF2 single point, 2 runs (133 atoms): 96 to 143 s each on 32 vCPUs (AMD EPYC)."]}